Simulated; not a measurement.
{"formula": "YMg6Zr", "space_group": "P-6m2", "property": "plasma frequency and Fermi velocity", "method": {"name": "r²SCAN", "program": "The DFT code and BoltzTraP2 26.3.1", "known_error": "In our tests on 28 metals, its plasma frequencies missed the measured ones by 13% in the median and were mostly too high, most of all in the magnets Fe and FeSn, at 1.7 and 2.6 times the measured."}, "notes": ["BoltzTraP2 interpolated the bands from 240 irreducible k-points. The sums over the Fermi surface are at 300 K, without spin–orbit coupling. The plasma frequency is Drude's, unscreened. All electrons are taken to have one mean free path λ, which isn't calculated. Correlations that make electrons heavier are left out."], "caution": "The crystal's structure or ground state is in some doubt; see the notes after the results.", "structure": {"cell": {"a": 6.492, "c": 5.104}, "sites": [["Y", "1a", 0, 0, 0], ["Mg", "3j", 0.4978, 0.5022, 0], ["Mg", "3k", 0.829, 0.171, 0.5], ["Zr", "1d", "1/3", "2/3", 0.5]], "relaxed_in": "r²SCAN", "starting_structure": "a calculated one from the Alexandria database"}, "values": {"plasma_frequency_eV": 2.85, "rms_fermi_velocity_1e5_m_per_s": 3.43, "resistivity_times_mean_free_path_1e-16_ohm_m2": 23.7, "lowest_plasma_frequency_eV": 2.59, "highest_plasma_frequency_eV": 2.97, "resistivity_times_mean_free_path_along_best_axis_1e-16_ohm_m2": 23.1, "resistivity_times_mean_free_path_along_worst_axis_1e-16_ohm_m2": 25.0}, "ground_state": {"method": "r²SCAN", "program": "dft", "energy_above_hull_meV_per_atom": 43, "magnetic_order": "none"}, "notes_on_the_results": {"notes": ["The plasma frequency is 2.97 eV in the ab plane and 2.59 along c, with a root mean square of 2.85. On their own k-mesh, these sums have 0.62 states per eV and atom at the Fermi level.", "The resistivity times λ is 23.1 × 10⁻¹⁶ Ω m² in the ab plane and 25.0 along c, with a harmonic mean of 23.7.", "The remaining notes are on the crystal's structure and ground state.", "Another structure of this formula, one from the Materials Project in space group P4/mmm, lies 23 meV per atom below the crystal."]}, "run_times": {"this_property": ["r²SCAN single point with band energies, 2 runs (8 atoms, 288 k-points): 26 s (bands at 40 k-points) and 32 s (bands at 98 k-points) on 4 vCPUs (Intel Xeon).", "r²SCAN single point with band energies, 3 runs (8 atoms, 288 k-points): from 11 s to 31 s (both of those: bands at 320 k-points) on 16 vCPUs, summing to 63 s.", "BoltzTraP2, band interpolation and Boltzmann transport, 3 runs (8 atoms): from 3 s (5 bands, 40 irreducible k-points) to 4 s (6 bands, 98 irreducible k-points) on 4 vCPUs (AMD EPYC), summing to 10 s.", "Together these used 21 vCPU-minutes."]}}